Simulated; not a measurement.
{"formula": "CsI2Br", "space_group": "Pnma", "property": "infrared spectrum", "method": {"name": "r²SCAN+rVV10, from the harmonic vibrations at Γ and the Born charges, with the response to a field in r²SCAN", "program": "dft", "known_error": "In our tests of r²SCAN on 200 measured infrared and Raman lines of 41 crystals, half of the frequencies were within 1.6% and nine in ten within 7%, soft ones worst, but no intensity was compared with a measurement."}, "notes": ["By symmetry, the optical modes are 8Ag + 4B1g + 8B2g + 4B3g, seen in Raman spectra alone; 7B1u + 3B2u + 7B3u, seen in infrared spectra alone; and 4Au, seen in neither.", "Only a few kinds of bond are examined in naming a mode's motion, so it may also stretch others.", "The lines are at their harmonic, transverse frequencies. Stability away from Γ wasn't calculated. Intensities are areas, averaged over directions and for a mole of the formula as it's written. A relative one has the largest as 100, and is null where symmetry forbids the line. Brackets give the direction of the field that is absorbed. Only the main shares of the kinetic energy are given.", "The values leave out spin–orbit coupling.", "The remaining notes are on the crystal's structure and ground state.", "The gap of a halide in r²SCAN+rVV10 is typically 25 to 35% too narrow, by our tests.", "With spin–orbit coupling a gap in r²SCAN+rVV10 is usually too narrow, so it needn't be nearer the real one than the gap without."], "caution": "Some of these results are doubtful; see the notes after them.", "values": {"infrared_active_lines": 17, "strongest_line_cm-1": 166, "its_intensity_km_per_mol": 56.8, "total_intensity_km_per_mol": 259, "highest_polar_longitudinal_frequency_cm-1": 178, "lines": [{"frequency_cm-1": 28, "symmetry": "Au", "relative_intensity": null, "raman_active": false, "kinetic_energy": "Cs 47%, Br 33%, I 20%"}, {"frequency_cm-1": 30, "symmetry": "B3g", "relative_intensity": null, "raman_active": true, "kinetic_energy": "Cs 42%, Br 36%, I 22%"}, {"frequency_cm-1": 30, "symmetry": "B1u (∥ c)", "relative_intensity": 0, "raman_active": false, "kinetic_energy": "I 64%, Cs 26%", "motion": "shifts I₂Br groups"}, {"frequency_cm-1": 31, "symmetry": "B2g", "relative_intensity": null, "raman_active": true, "kinetic_energy": "I 69%, Cs 16%", "motion": "shifts I₂Br groups"}, {"frequency_cm-1": 34, "symmetry": "B1g", "relative_intensity": null, "raman_active": true, "kinetic_energy": "Cs 44%, I 33%, Br 24%"}, {"frequency_cm-1": 38, "symmetry": "Ag", "relative_intensity": null, "raman_active": true, "kinetic_energy": "I 67%, Cs 20%", "motion": "shifts I₂Br groups"}, {"frequency_cm-1": 40, "symmetry": "B3u (∥ a)", "relative_intensity": 8, "raman_active": false, "kinetic_energy": "I 68%, Cs 24%", "motion": "shifts I₂Br groups"}, {"frequency_cm-1": 40, "symmetry": "Au", "relative_intensity": null, "raman_active": false, "kinetic_energy": "I 99%", "motion": "shifts I₂Br groups"}, {"frequency_cm-1": 40, "symmetry": "B2g", "relative_intensity": null, "raman_active": true, "kinetic_energy": "I 53%, Cs 36%", "motion": "shifts I₂Br groups"}, {"frequency_cm-1": 40, "symmetry": "Ag", "relative_intensity": null, "raman_active": true, "kinetic_energy": "Cs 66%, Br 26%"}, {"frequency_cm-1": 43, "symmetry": "Ag", "relative_intensity": null, "raman_active": true, "kinetic_energy": "I 53%, Cs 41%"}, {"frequency_cm-1": 47, "symmetry": "B1g", "relative_intensity": null, "raman_active": true, "kinetic_energy": "I 66%, Br 34%", "motion": "turns I₂Br groups"}, {"frequency_cm-1": 50, "symmetry": "B3g", "relative_intensity": null, "raman_active": true, "kinetic_energy": "I 96%", "motion": "shifts I₂Br groups"}, {"frequency_cm-1": 52, "symmetry": "B3u (∥ a)", "relative_intensity": 13, "raman_active": false, "kinetic_energy": "Cs 65%, I 26%"}, {"frequency_cm-1": 52, "symmetry": "B2u (∥ b)", "relative_intensity": 0, "raman_active": false, "kinetic_energy": "I 54%, Br 34%", "motion": "turns I₂Br groups"}, {"frequency_cm-1": 54, "symmetry": "B1u (∥ c)", "relative_intensity": 24, "raman_active": false, "kinetic_energy": "Cs 71%, I 26%"}, {"frequency_cm-1": 57, "symmetry": "B3u (∥ a)", "relative_intensity": 26, "raman_active": false, "kinetic_energy": "Cs 52%, I 42%"}, {"frequency_cm-1": 57, "symmetry": "Ag", "relative_intensity": null, "raman_active": true, "kinetic_energy": "I 82%, Cs 18%"}, {"frequency_cm-1": 58, "symmetry": "B2g", "relative_intensity": null, "raman_active": true, "kinetic_energy": "Cs 68%, I 31%"}, {"frequency_cm-1": 58, "symmetry": "B1u (∥ c)", "relative_intensity": 3, "raman_active": false, "kinetic_energy": "Cs 53%, I 42%"}, {"frequency_cm-1": 61, "symmetry": "B2g", "relative_intensity": null, "raman_active": true, "kinetic_energy": "Cs 69%, I 28%"}, {"frequency_cm-1": 64, "symmetry": "Ag", "relative_intensity": null, "raman_active": true, "kinetic_energy": "I 54%, Cs 33%", "motion": "turns I₂Br groups"}, {"frequency_cm-1": 65, "symmetry": "B3u (∥ a)", "relative_intensity": 0, "raman_active": false, "kinetic_energy": "I 75%"}, {"frequency_cm-1": 68, "symmetry": "B2g", "relative_intensity": null, "raman_active": true, "kinetic_energy": "I 74%, Br 24%", "motion": "turns I₂Br groups"}, {"frequency_cm-1": 68, "symmetry": "B2u (∥ b)", "relative_intensity": 34, "raman_active": false, "kinetic_energy": "Cs 59%, Br 25%, I 17%"}, {"frequency_cm-1": 69, "symmetry": "B1u (∥ c)", "relative_intensity": 2, "raman_active": false, "kinetic_energy": "I 67%, Br 26%", "motion": "turns I₂Br groups"}, {"frequency_cm-1": 71, "symmetry": "Au", "relative_intensity": null, "raman_active": false, "kinetic_energy": "Br 52%, Cs 46%"}, {"frequency_cm-1": 72, "symmetry": "B3g", "relative_intensity": null, "raman_active": true, "kinetic_energy": "Cs 51%, Br 47%"}, {"frequency_cm-1": 73, "symmetry": "B1g", "relative_intensity": null, "raman_active": true, "kinetic_energy": "Cs 54%, I 32%"}, {"frequency_cm-1": 82, "symmetry": "B1g", "relative_intensity": null, "raman_active": true, "kinetic_energy": "I 69%, Br 29%", "motion": "bends I₂Br groups"}, {"frequency_cm-1": 82, "symmetry": "B3g", "relative_intensity": null, "raman_active": true, "kinetic_energy": "I 79%", "motion": "bends I₂Br groups"}, {"frequency_cm-1": 84, "symmetry": "Au", "relative_intensity": null, "raman_active": false, "kinetic_energy": "I 80%", "motion": "bends I₂Br groups"}, {"frequency_cm-1": 84, "symmetry": "B2u (∥ b)", "relative_intensity": 4, "raman_active": false, "kinetic_energy": "I 75%, Br 24%", "motion": "bends I₂Br groups"}, {"frequency_cm-1": 90, "symmetry": "B3u (∥ a)", "relative_intensity": 17, "raman_active": false, "kinetic_energy": "Br 68%, I 17%, Cs 16%"}, {"frequency_cm-1": 92, "symmetry": "B2g", "relative_intensity": null, "raman_active": true, "kinetic_energy": "Br 66%, I 26%", "motion": "bends I₂Br groups"}, {"frequency_cm-1": 93, "symmetry": "Ag", "relative_intensity": null, "raman_active": true, "kinetic_energy": "Br 61%, Cs 22%, I 17%"}, {"frequency_cm-1": 95, "symmetry": "B1u (∥ c)", "relative_intensity": 12, "raman_active": false, "kinetic_energy": "Br 58%, I 28%", "motion": "bends I₂Br groups"}, {"frequency_cm-1": 120, "symmetry": "Ag", "relative_intensity": null, "raman_active": true, "kinetic_energy": "Br 80%, I 20%", "motion": "stretches I–Br"}, {"frequency_cm-1": 123, "symmetry": "B1u (∥ c)", "relative_intensity": 68, "raman_active": false, "kinetic_energy": "Br 79%, I 21%", "motion": "stretches I–Br"}, {"frequency_cm-1": 126, "symmetry": "B2g", "relative_intensity": null, "raman_active": true, "kinetic_energy": "Br 77%, I 23%", "motion": "stretches I–Br"}, {"frequency_cm-1": 126, "symmetry": "B3u (∥ a)", "relative_intensity": 80, "raman_active": false, "kinetic_energy": "Br 75%, I 24%", "motion": "stretches I–Br"}, {"frequency_cm-1": 156, "symmetry": "Ag", "relative_intensity": null, "raman_active": true, "kinetic_energy": "I 99%", "motion": "stretches I–I"}, {"frequency_cm-1": 160, "symmetry": "B1u (∥ c)", "relative_intensity": 63, "raman_active": false, "kinetic_energy": "I 99%", "motion": "stretches I–I"}, {"frequency_cm-1": 165, "symmetry": "B2g", "relative_intensity": null, "raman_active": true, "kinetic_energy": "I 95%", "motion": "stretches I–I"}, {"frequency_cm-1": 166, "symmetry": "B3u (∥ a)", "relative_intensity": 100, "raman_active": false, "kinetic_energy": "I 94%", "motion": "stretches I–I"}]}, "structure": {"cell": {"a": 10.803, "b": 6.544, "c": 9.627}, "sites": [["Cs", "4c", 0.1642, 0.25, 0.0456], ["I", "4c", 0.1277, 0.25, 0.5476], ["I", "4c", 0.4254, 0.25, 0.7653], ["Br", "4c", 0.3365, 0.25, 0.3632]], "relaxed_in": "r²SCAN+rVV10", "starting_structure": "a calculated one from the Materials Project"}, "ground_state": {"method": "r²SCAN+rVV10", "program": "dft", "energy_above_hull_meV_per_atom": 0, "magnetic_order": "none"}, "notes_on_the_results": {"notes": ["The second strongest line, at 126 cm⁻¹, is 80% as strong as the strongest, so a small error could make them change places.", "The Born charges, as means over directions and each element's atoms, are 1.36 for Cs, 0.07 for I and −1.50 for Br. A line's dipole needn't follow from the mean Born charges, since their principal values run from −0.97 to 3.31 for I and from −2.85 to −0.74 for Br."]}, "run_times": {"this_property": ["r²SCAN+rVV10 finite-difference Γ-point phonons with their ground state (16 atoms, 24 k-points): 2.3 min on 16 vCPUs (Intel Xeon).", "r²SCAN DFPT permittivity and Born charges with their ground state (16 atoms, 24 k-points, further k-points of its own for the field's response): 32 s on 16 vCPUs (Intel Xeon).", "Together these used 45 vCPU-minutes."]}}